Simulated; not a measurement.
{"formula": "AgPS", "space_group": "Pnma", "property": "point defect", "of": {"defect": "Cl on S's site"}, "method": {"name": "DD-RSH-CAM supercell at one k-point, with the atoms held where r²SCAN left them after a search in PBEsol, and corrected for its size", "program": "VASP 6.6.1, with our DFT code for the band gap and the permittivities, and pydefect 0.10.1 for the correction", "known_error": "Seventeen donors' levels were 0.19 eV from measured ones on average, but the six deeper than 0.1 eV were 0.4 off and the worst 1.7."}, "notes": ["Those differ slightly, which adds to the error of any difference between the runs, and can by itself fail a check.", "Only the nearest neighbours are listed, so longer bonds may be left out.", "The remaining notes are on the crystal's structure and ground state.", "r²SCAN puts Cu's and Ag's filled d levels too high, so such a compound's gap is typically 0.6 to 1.1 eV too narrow, and can close."], "caution": "Some of these results are doubtful; see the notes after them.", "values": {"host_band_gap_eV": 0.99, "stable_charges": [1, -1], "transition_levels": [{"charges": "+1/-1", "above_valence_band_eV": 0.59, "below_conduction_band_eV": 0.4}]}, "structure": {"cell": {"a": 11.992, "b": 3.541, "c": 5.878}, "sites": [["Ag", "4c", 0.1468, 0.25, 0.0913], ["P", "4c", 0.0013, 0.25, 0.3739], ["S", "4c", 0.3428, 0.25, 0.2666]], "relaxed_in": "r²SCAN", "starting_structure": "a calculated one from the Alexandria database"}, "ground_state": {"method": "r²SCAN", "program": "our DFT code", "energy_above_hull_meV_per_atom": 35, "magnetic_order": "none"}, "notes_on_the_results": {"notes": ["Charges from +1 to −1 were calculated, in a supercell of 72 atoms whose images lie 11.8 Å apart. There, at one mean-value k-point, away from Γ, VASP relaxed twelve defect structures with PBEsol, and then, with r²SCAN, the best at each charge that the defect held. A relaxation stops, often at its first step in the second functional, once it is predicted to gain under 4 meV more in the first or 8 meV in the second, and that gain is counted. One that runs out of steps may have up to 50 meV left. The size correction (after Kumagai and Oba) uses a static permittivity of 9.6 to 10.6 by axis, from our DFT code's perturbation theory with r²SCAN. That functional gives this crystal a direct gap of only 0.49 eV, so the permittivity is a rough one, from a coarse k-mesh that avoids the points of high symmetry.", "VASP then ran DD-RSH-CAM on three of the defect's structures and on the perfect cell, with the atoms held. Those are the states that were stable in r²SCAN or might become so, and the hybrid hasn't tested any other charge. The valence-band top is the perfect cell's highest level, moved by r²SCAN's step from its k-point to the true top, and the gap of 1.0 eV is DD-RSH-CAM's by our DFT code. DD-RSH-CAM's share of exact exchange falls from 100% at short range to 11% at long range, which is the inverse of the crystal's electronic permittivity, and is half way between at 0.4 Å.", "As the Fermi level rises through the gap, the defect's charge goes from +1 to −1. (+1/−1) lies 0.59 eV above the valence-band top and 0.40 eV below the conduction-band bottom. It takes more than one electron at once (negative U), and there the charge 0 lies 0.10 eV higher.", "Counting from the valence-band top, the study from r²SCAN's energies, in HSE06's gap of 0.9 eV, has (+1/−1) at 0.43 eV. That puts (+1/−1) 0.46 eV below HSE06's conduction-band bottom.", "At a charge of +1, it has 1 P at 2.09 Å, where S had 1 P at 2.07 Å. At a charge of −1, it has 3 Ag at 2.59 Å, where S had 1 P at 2.07 Å and 3 Ag at 2.57 to 2.61 Å (of which 1 P is now 3.24 Å away), and lies 1.2 Å off the site."]}, "run_times": {"this_property": ["Our DFT code, r²SCAN DFPT permittivity and Born charges with their ground state (12 atoms, 160 k-points, further k-points of its own for the field's response): 6 s on one H100 GPU.", "Our DFT code, RPA@r²SCAN dielectric matrix at one q-point with its ground state (12 atoms, 4 k-points, 1,041 empty bands, 150 eV screening cutoff): 26 s on 16 vCPUs (AMD EPYC).", "Our DFT code, DD-RSH-CAM single point, 2 runs (12 atoms, 64 k-points): 65 to 88 s each on 16 vCPUs (AMD EPYC).", "Our DFT code, DD-RSH-CAM's screened stand-in single point with band energies (12 atoms, 64 k-points, bands at 1 k-point): 98 s on 16 vCPUs (AMD EPYC).", "Our DFT code, r²SCAN single point (12 atoms, 48 k-points): 8 s on 4 vCPUs (AMD EPYC).", "Our DFT code, HSE06 single point with band energies (12 atoms, 64 k-points, bands at 1 k-point): 65 s on 16 vCPUs (AMD EPYC).", "Our DFT code, HSE06 single point (12 atoms, 64 k-points): 46 s on 16 vCPUs (AMD EPYC).", "Our DFT code, r²SCAN single point with band energies (12 atoms, 120 k-points, bands at 4 k-points): 10 s on 4 vCPUs (AMD EPYC).", "Our DFT code, r²SCAN DFPT permittivity and Born charges with their ground state (12 atoms, 30 k-points): 1.8 min on 16 vCPUs (AMD EPYC).", "Our DFT code, r²SCAN DFPT Γ-point phonons with their ground state (12 atoms, 30 k-points): 6.3 min on 16 vCPUs (AMD EPYC).", "pydefect, finite-size charge corrections, 13 runs: 2 to 3 s each on 4 vCPUs (AMD EPYC), summing to 33 s.", "Its runs, timed or not, include those on the perfect crystal, and the semilocal search for the defect's structures."]}}